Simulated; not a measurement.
{"formula": "CaCu2F11", "space_group": "I4/mcm", "property": "effective masses", "method": {"name": "r²SCAN without spin–orbit coupling or phonons, as the bare bands' conductivity masses, averaged over each edge's carriers at 300 K", "program": "The DFT code and BoltzTraP2 26.3.1", "known_error": "We have no test on magnets or on bands as narrow as its holes', whose masses depend strongly on the functional, and whose real carriers often hop as small polarons."}, "notes": ["A carrier's mass is the harmonic mean over directions.", "The distance to the next band is the least at one k-point, among the states within 0.1 eV of the edge.", "The moments are held in their order, which a real crystal may have lost at 300 K. Another order, even of nearly the same energy, can halve or double a heavy mass.", "Values are capped at 50 mₑ. A heavier mass is only rough, and the interpolation's noise can make it far too light.", "Coordinates of k are in the reciprocal axes of the conventional cell.", "The remaining notes are on the crystal's structure and ground state.", "DFT overbinds the F₃⁻ ion. In our test of the free ion, F⁻ and F₂ bind by 1.03 eV in CCSD(T), but by 1.76 in r²SCAN and 1.24 in HSE06. So a crystal that holds it can seem more stable than it is, by about that difference for each ion. In our tests on three salts of Br₃⁻ and I₃⁻, which are measured from the solid halogens, r²SCAN and HSE06 differed by under 0.1 eV, against 0.6 to 0.7 for those of F₃⁻.", "r²SCAN can choose the wrong magnetic order, or give one to a crystal that really has none."], "caution": "Some of these results are doubtful; see the notes after them.", "values": {"electron_mass_mₑ": 2.3, "electron_masses_by_direction_mₑ": {"in the ab plane": 1.6, "along c": "over 50"}, "electron_density_of_states_mass_mₑ": 8.7, "effective_density_of_conduction_states_at_300_K_per_cm3": 6.4e+20, "conduction_bottom_at": "zone-boundary point k = (0.5, 0.5, 0)", "distance_to_the_next_conduction_band_of_its_spin_eV": 0.16, "hole_mass_mₑ": 3.7, "hole_masses_by_direction_mₑ": {"in the ab plane": 2.5, "along c": 38}, "hole_density_of_states_mass_mₑ": 15, "effective_density_of_valence_states_at_300_K_per_cm3": 1.5e+21, "valence_top_at": "Γ", "distance_to_the_next_valence_band_of_its_spin_eV": 0.0}, "structure": {"cell": {"a": 8.766, "c": 9.86}, "sites": [["Ca", "4a", 0, 0, 0.25], ["Cu", "8h", 0.2009, 0.7009, 0], ["F", "4d", 0, 0.5, 0], ["F", "8h", 0.3546, 0.8546, 0], ["F", "32m", 0.0939, 0.2072, 0.3744]], "relaxed_in": "r²SCAN", "starting_structure": "a calculated one from the Alexandria database"}, "ground_state": {"method": "r²SCAN", "program": "dft", "energy_above_hull_meV_per_atom": 132, "magnetic_order": "antiferromagnetic"}, "notes_on_the_results": {"notes": ["Electrons, whose edge lies at the zone-boundary point k = (0.5, 0.5, 0): 1.56 mₑ in the ab plane and 210 along c, with a harmonic mean of 2.33. Their density-of-states mass, with all bands and valleys, is 8.68 mₑ. At the edge's own wavevector, the next band of its spin lies 0.48 eV higher. Among the states within 0.1 eV of the edge, that vertical distance falls to about 0.16 eV.", "HSE06 puts the valence top at zone-boundary point k = (0, 0, 1), so the holes' masses may differ from these.", "The gap of these bands, 0.95 eV, is well under HSE06's, 2.46, but HSE06 can overstate the gaps of such compounds, so either may be the nearer.", "The remaining notes are on the crystal's structure and ground state.", "Without a U, the gap in r²SCAN of a compound with moments on an open d shell can be several times too narrow."]}, "run_times": {"this_property": ["r²SCAN single point with band energies, 8 runs (28 atoms, 5×5×5 k-mesh, spin-polarised): from 17 s (bands at 1 k-point) to 67 s (bands at 160 k-points) on 16 vCPUs (AMD EPYC), summing to 6.5 min.", "BoltzTraP2, band interpolation and Boltzmann transport (28 atoms, 36 bands, 516 irreducible k-points): 23 s on 4 vCPUs (Intel Xeon).", "Together these used 1.8 vCPU-hours."]}}